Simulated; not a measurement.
{"formula": "Li6CdTl5", "space_group": "Immm", "property": "plasma frequency and Fermi velocity", "method": {"name": "r²SCAN", "program": "The DFT code and BoltzTraP2 26.3.1", "known_error": "In our tests on 28 metals, its plasma frequencies missed the measured ones by 13% in the median and were mostly too high, most of all in the magnets Fe and FeSn, at 1.7 and 2.6 times the measured."}, "notes": ["BoltzTraP2 interpolated the bands from 2800 irreducible k-points. The sums over the Fermi surface are at 300 K, without spin–orbit coupling. The plasma frequency is Drude's, unscreened. All electrons are taken to have one mean free path λ, which isn't calculated. Correlations that make electrons heavier are left out."], "structure": {"cell": {"a": 4.861, "b": 6.773, "c": 14.553}, "sites": [["Li", "4g", 0, 0.2525, 0], ["Li", "8l", 0, 0.2493, 0.3331], ["Cd", "2b", 0, 0.5, 0.5], ["Tl", "2c", 0.5, 0.5, 0], ["Tl", "4i", 0, 0, 0.161], ["Tl", "4j", 0.5, 0, 0.3318]], "relaxed_in": "r²SCAN", "starting_structure": "a calculated one from the Alexandria database"}, "values": {"plasma_frequency_eV": 7.38, "rms_fermi_velocity_1e5_m_per_s": 11.6, "resistivity_times_mean_free_path_1e-16_ohm_m2": 10.8, "lowest_plasma_frequency_eV": 7.17, "highest_plasma_frequency_eV": 7.63, "resistivity_times_mean_free_path_along_best_axis_1e-16_ohm_m2": 10.3, "resistivity_times_mean_free_path_along_worst_axis_1e-16_ohm_m2": 11.3}, "ground_state": {"method": "r²SCAN", "program": "dft", "energy_above_hull_meV_per_atom": 3, "magnetic_order": "none"}, "notes_on_the_results": {"notes": ["The plasma frequency is 7.63 eV along b, 7.34 along c and 7.17 along a, with a root mean square of 7.38. On their own k-mesh, these sums have 0.31 states per eV and atom at the Fermi level.", "The resistivity times λ is 10.3 × 10⁻¹⁶ Ω m² along b, 10.8 along c and 11.3 along a, with a harmonic mean of 10.8."]}, "run_times": {"this_property": ["r²SCAN single point with band energies, 9 runs (12 atoms, 192 k-points): from 9 s (bands at 159 k-points) to 65 s (bands at 2,800 k-points) on 16 vCPUs (Intel Xeon), summing to 3.2 min.", "BoltzTraP2, band interpolation and Boltzmann transport, 5 runs (12 atoms, 7 bands): from 12 s (159 irreducible k-points) to 47 s (2,800 irreducible k-points) on 4 vCPUs (Intel Xeon), summing to 1.8 min.", "Together these used 58 vCPU-minutes."]}}